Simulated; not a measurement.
{"formula": "Ba2NiZn3Ge4", "space_group": "P-4m2", "property": "plasma frequency and Fermi velocity", "method": {"name": "r²SCAN", "program": "The DFT code and BoltzTraP2 26.3.1", "known_error": "In our tests on 28 metals, its plasma frequencies missed the measured ones by 13% in the median and were mostly too high, most of all in the magnets Fe and FeSn, at 1.7 and 2.6 times the measured."}, "notes": ["BoltzTraP2 interpolated the bands from 654 irreducible k-points. The sums over the Fermi surface are at 300 K, without spin–orbit coupling. The plasma frequency is Drude's, unscreened. All electrons are taken to have one mean free path λ, which isn't calculated. Correlations that make electrons heavier are left out."], "values": {"plasma_frequency_eV": 4.15, "rms_fermi_velocity_1e5_m_per_s": 5.96, "resistivity_times_mean_free_path_1e-16_ohm_m2": 18.7, "lowest_plasma_frequency_eV": 2.61, "highest_plasma_frequency_eV": 4.74, "resistivity_times_mean_free_path_along_best_axis_1e-16_ohm_m2": 14.5, "resistivity_times_mean_free_path_along_worst_axis_1e-16_ohm_m2": 46.2}, "structure": {"cell": {"a": 4.459, "c": 10.513}, "sites": [["Ba", "2g", 0, 0.5, 0.2444], ["Ni", "1a", 0, 0, 0], ["Zn", "1b", 0.5, 0.5, 0], ["Zn", "2g", 0, 0.5, 0.6323], ["Ge", "1c", 0.5, 0.5, 0.5], ["Ge", "1d", 0, 0, 0.5], ["Ge", "2g", 0, 0.5, 0.8852]], "relaxed_in": "r²SCAN", "starting_structure": "a calculated one from the Alexandria database"}, "ground_state": {"method": "r²SCAN", "program": "dft", "energy_above_hull_meV_per_atom": 83, "magnetic_order": "none"}, "notes_on_the_results": {"notes": ["The plasma frequency is 4.74 eV in the ab plane and 2.61 along c, with a root mean square of 4.15. On their own k-mesh, these sums have 0.39 states per eV and atom at the Fermi level.", "The resistivity times λ is 14.5 × 10⁻¹⁶ Ω m² in the ab plane and 46.2 along c, with a harmonic mean of 18.7."]}, "run_times": {"this_property": ["r²SCAN single point with band energies (10 atoms, 256 k-points, bands at 50 k-points): 39 s on 4 vCPUs (Intel Xeon).", "r²SCAN single point with band energies, 6 runs (10 atoms, 256 k-points): from 14 s (bands at 105 k-points) to 32 s (bands at 320 k-points) on 16 vCPUs, summing to 2.6 min.", "BoltzTraP2, band interpolation and Boltzmann transport, 4 runs (10 atoms, 6 bands): from 4 s (50 irreducible k-points) to 9 s (654 irreducible k-points) on 4 vCPUs (AMD EPYC), summing to 24 s.", "Together these used 46 vCPU-minutes."]}}